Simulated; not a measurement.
{"material": "ZrO2 with Gd on 6.25% of the cation sites and compensating vacancies on 1.56% of the O sites, as a (111) film at -1% biaxial strain", "series": ["Fluorite oxides with 2 Gd on cation sites and 1 anion vacancy, in a cell of 32 formula units, as a (111) film at -1% strain: the host changes", "ZrO2 with 2 X on cation sites and 1 anion vacancy, in a cell of 32 formula units, as a (111) film at -1% strain: the element X changes", "ZrO2 with 2 Gd on cation sites and 1 anion vacancy, in a cell of 32 formula units, as a (111) film: the strain changes"], "method": "Plane-wave PAW DFT in our DFT code, with static nuclei, in a neutral periodic cell of 32 formula units, Zr30Gd2O63. Structures were searched with the learned potential PET-MAD, which also proposed the steps, and relaxed on r²SCAN+rVV10's forces at the k-point (¼, ¼, ¼). Values in r²SCAN, PBEsol and LDA are each relaxed again in that functional, on its own lattice, and HSE06's are single points on the r²SCAN+rVV10 structures. Energies, gaps and charges are taken on four k-points that include Γ, after a search for lower electronic states, which also tries spin in the main method, and in the others if the gap is narrow. A gap is between the last filled and the first empty level there, a defect's included. The smooth cutoff is centred at 570 eV, or 510 eV in HSE06. The film is a bulk cell with no surfaces, whose plane is held at this strain from the same composition's stress-free polar phase (positive is tensile). It can stretch and shear out of that plane. The polar phase's long axis is a, its polar and spacer layers alternate along b, and its polar axis is c. Space groups are those of the pure oxides. The starting state was tested for a plateau by relaxing its atoms further, towards 0.001 eV/Å, and then its cell if they moved, and any fall of over 0.5 meV per formula unit was kept. The reversed states and any minimum on a route weren't tested so. The cations are in one fixed quasi-random arrangement. The 4f shell of Gd is held in the core. Coordinations are Hoppe's effective ones, with their weighted bond lengths. The dopants' and vacancies' sites aren't searched again in the reversed state, so it can differ in energy. Uniform reversal is a climbing elastic band on which the rows of anions along c are held in step, as is the ions' net shift along a and b. The atoms are otherwise free. A barrier is its top over the starting state. That top wasn't tested for a second unstable direction, so a lower way may lie beside it. The polarisation is half the charge that a reversal moves along c, by Berry phases. Those phases, and the images' and the reversed state's energies, are at (¼, ¼, ¼). The steepest slope is the field along c at which the band's own path would run downhill throughout. Nothing is relaxed in a field, so it only estimates the intrinsic coercive field. Real films switch by nuclei and moving walls, at lower fields. The free path holds no atoms, and its barrier depends on the cell's size. It was searched with PET-MAD, on which its way between the saddles rests. The other methods have only the saddle that is highest in the main one.", "known_errors": ["The checks against measurements give mean differences, for r²SCAN+rVV10 unless another method is named. Our marks were set beforehand. A value's is in brackets, and changes between compositions or stresses have to be within 50% of their size, with 80% going the right way.", "The polarisation by the tetragonal route, against spontaneous ones inferred from Y-doped HfO2 films: 12% off on 3 values (mark 20%). This met our marks.", "That polarisation, against √3 times the remanent one of (111) HfO2 films with Ce, Y or Zr: 2.1 times as large on 5 values (mark 20%); the changes are 46% off; 2 of 2 go the right way. This missed our marks. A remanent value counts only the part of a film that is polar and switches.", "The steepest slope of a uniform reversal's energy against its polarisation, on the route where it's least, against the coercive fields along c of (111) HfO2 films with Ce, Y or Zr: 7.7 times as large on 5 values (mark 50%). This missed our marks. Films switch by nuclei and moving walls.", "Barriers have no measured values. Other dopants weren't checked, nor the effects of vacancies or strain.", "VASP's r²SCAN+rVV10 differs by 4% on 22 barriers (of 74 meV per formula unit on average).", "In undoped crystals, on 24 barriers (of 106 meV per formula unit on average), the differences from the RPA are 5% for r²SCAN+rVV10, 7% for r²SCAN, 5% for PBEsol, 9% for LDA and 12% for HSE06.", "The free path is searched twice, the second time harder, and the lower sound one is kept. ", "Our DFT code warns that the Berry phases' mesh is coarse, but 2×2×4 k-points changed 15 polarisations by 0.3% at most.", "Another quasi-random arrangement of the dopants changed 48 uniform barriers by 11% on average, and 37 meV per formula unit at most."], "doubts": ["Some of these results are doubtful; see the notes after them."], "starting_state": {"r²SCAN+rVV10": {"a_b_c_A": [5.25, 5.068, 5.124], "angles_deg": [89.1, 89.2, 89.4], "volume_per_cation_site_A3": 34.08, "by_element": {"Gd": {"coordination": 7.0, "bond_A": 2.32, "bader_charge_e": 2.21}, "Zr": {"coordination": 6.6, "bond_A": 2.137, "bader_charge_e": 2.68}, "O": {"coordination": 3.4, "bond_A": 2.143, "bader_charge_e": -1.35}}, "mean_anion_shifts_from_fluorite_A": {"tetragonal_along_a": 0.325, "polar_along_c": 0.262, "antipolar_along_c": 0.252}, "mean_stress_in_the_plane_GPa": -3.1}, "gap_eV": {"r²SCAN+rVV10": 3.97, "HSE06": 5.06}}, "uniform_reversal": {"by the tetragonal structure": {"motion": "The threefold oxygens go back through their fluorite sites, and the same layers end polar.", "barrier_meV_per_formula_unit": {"r²SCAN+rVV10": 31.2, "r²SCAN": 29.8, "PBEsol": 30.8, "LDA": 30.0, "HSE06": 29.6}, "polarisation_uC_per_cm2": {"r²SCAN+rVV10": 49.1, "r²SCAN": 47.7, "PBEsol": 50.0, "LDA": 46.7}, "steepest_slope_as_a_field_there_and_back_MV_per_cm": {"r²SCAN+rVV10": [7.9, 4.9], "r²SCAN": [6.3, 4.2], "PBEsol": [7.5, 5.0], "LDA": [11.0, 7.7]}, "reversed_state's_energy_meV_per_formula_unit": {"r²SCAN+rVV10": 18.8, "r²SCAN": 18.2, "PBEsol": 17.1, "LDA": 18.3}, "r²SCAN+rVV10": {"tetragonal_minimum": "yes", "note": "A structure on the way lies below both polar states, so they're only metastable against it.", "polarisation_normal_to_the_film_uC_per_cm2": 28.9, "anions'_mean_travel_against_the_cations_A": 0.532, "effective_charge_of_an_anion_over_that_travel_e": -2.0, "images": {"charge_switched_uC_per_cm2": [0.0, 5.8, 12.5, 21.1, 27.5, 35.8, 45.7, 57.2, 67.8, 79.0, 85.3, 91.8, 98.3], "energy_meV_per_formula_unit": [0.0, 3.0, 8.9, 12.5, 10.3, 2.2, -3.8, 5.8, 23.0, 31.1, 28.7, 22.6, 18.8], "largest_force_left_eV_per_A": 0.08}}, "top": {"r²SCAN+rVV10": {"a_b_c_A": [5.254, 5.089, 5.103], "angles_deg": [89.1, 89.3, 89.1], "volume_per_cation_site_A3": 34.1, "by_element": {"Gd": {"coordination": 7.2, "bond_A": 2.314, "bader_charge_e": 2.22}, "Zr": {"coordination": 6.4, "bond_A": 2.132, "bader_charge_e": 2.69}, "O": {"bond_A": 2.14, "bader_charge_e": -1.35}}, "mean_anion_shifts_from_fluorite_A": {"tetragonal_along_a": 0.29, "polar_along_c": -0.157, "antipolar_along_c": -0.128}, "mean_stress_in_the_plane_GPa": -3.5}, "gap_eV": {"r²SCAN+rVV10": 4.18, "HSE06": 5.28}}}, "with the layers changing roles": {"motion": "The spacer layers turn polar as the polar ones turn into spacers. Halfway is the Pbcn structure, or the tetragonal one where the antipolar shift vanishes.", "barrier_meV_per_formula_unit": {"r²SCAN+rVV10": 21.4, "r²SCAN": 21.4, "PBEsol": 21.4, "HSE06": 20.8}, "polarisation_uC_per_cm2": {"r²SCAN+rVV10": 49.6, "r²SCAN": 47.8, "PBEsol": 50.1, "LDA": 46.9}, "steepest_slope_as_a_field_there_and_back_MV_per_cm": {"r²SCAN+rVV10": [5.2, 4.3], "r²SCAN": [4.9, 4.2], "PBEsol": [5.2, 4.2]}, "reversed_state's_energy_meV_per_formula_unit": {"r²SCAN+rVV10": 9.0, "r²SCAN": 8.6, "PBEsol": 10.1, "LDA": 12.0}, "no_field": "In LDA the band takes another way, or is too irregular for one.", "antipolar_shift_near_halfway_A": {"r²SCAN+rVV10": 0.01, "r²SCAN": 0.02, "PBEsol": 0.01, "LDA": 0.01}, "r²SCAN+rVV10": {"polarisation_normal_to_the_film_uC_per_cm2": 29.1, "anions'_mean_travel_against_the_cations_A": 0.538, "effective_charge_of_an_anion_over_that_travel_e": -1.99, "images": {"charge_switched_uC_per_cm2": [0.0, 2.7, 5.4, 8.2, 11.1, 14.2, 17.2, 20.6, 24.0, 27.5, 31.5, 35.6, 39.7, 45.6, 51.9, 56.6, 61.0, 64.9, 68.6, 72.0, 75.3, 78.6, 82.0, 85.3, 88.2, 91.1, 93.8, 96.5, 99.1], "energy_meV_per_formula_unit": [0.0, 0.8, 2.7, 5.1, 7.9, 10.6, 12.8, 14.4, 14.7, 13.7, 11.3, 8.0, 4.4, 1.8, 2.7, 6.7, 11.0, 15.3, 18.6, 20.7, 21.5, 21.4, 20.5, 18.9, 16.8, 14.2, 11.7, 9.8, 9.0], "largest_force_left_eV_per_A": 0.07}}, "top": {"r²SCAN+rVV10": {"a_b_c_A": [5.238, 5.099, 5.103], "angles_deg": [89.0, 89.5, 89.2], "volume_per_cation_site_A3": 34.07, "by_element": {"Gd": {"coordination": 7.5, "bond_A": 2.342, "bader_charge_e": 2.22}, "Zr": {"coordination": 6.4, "bond_A": 2.133, "bader_charge_e": 2.69}, "O": {"bond_A": 2.142, "bader_charge_e": -1.35}}, "mean_anion_shifts_from_fluorite_A": {"tetragonal_along_a": 0.28, "polar_along_c": -0.138, "antipolar_along_c": 0.12}, "mean_stress_in_the_plane_GPa": -3.0}, "gap_eV": {"r²SCAN+rVV10": 4.34, "HSE06": 5.45}}}, "across the cation planes": {"motion": "The threefold oxygens go on through a plane of cations, by the Pbcm structure. That moves charge the opposite way to the other two routes.", "barrier_meV_per_formula_unit": {"r²SCAN+rVV10": 141.6, "r²SCAN": 153.7, "PBEsol": 144.3, "LDA": 141.6, "HSE06": 174.7}, "polarisation_uC_per_cm2": {"r²SCAN+rVV10": 67.0, "r²SCAN": 67.9, "PBEsol": 66.8, "LDA": 72.3}, "steepest_slope_as_a_field_there_and_back_MV_per_cm": {"r²SCAN+rVV10": [15.2, 13.3], "r²SCAN": [16.0, 14.2], "PBEsol": [15.8, 14.2], "LDA": [15.6, 14.3]}, "reversed_state's_energy_meV_per_formula_unit": {"r²SCAN+rVV10": 24.1, "r²SCAN": 23.8, "PBEsol": 22.1, "LDA": 23.1}, "r²SCAN+rVV10": {"polarisation_normal_to_the_film_uC_per_cm2": 39.4, "anions'_mean_travel_against_the_cations_A": 0.723, "effective_charge_of_an_anion_over_that_travel_e": -2.0, "images": {"charge_switched_uC_per_cm2": [0.0, 7.2, 16.6, 30.2, 48.3, 69.2, 86.6, 102.7, 116.5, 126.5, 134.0], "energy_meV_per_formula_unit": [0.0, 5.9, 28.9, 72.5, 119.6, 141.4, 127.0, 90.0, 51.3, 29.6, 24.1], "largest_force_left_eV_per_A": 0.05}}, "top": {"r²SCAN+rVV10": {"a_b_c_A": [5.284, 5.019, 5.041], "angles_deg": [90.6, 89.7, 89.5], "volume_per_cation_site_A3": 33.41, "by_element": {"Gd": {"coordination": 6.9, "bond_A": 2.319, "bader_charge_e": 2.2}, "Zr": {"coordination": 6.1, "bond_A": 2.122, "bader_charge_e": 2.67}, "O": {"coordination": 3.0, "bond_A": 2.116, "bader_charge_e": -1.34}}, "mean_anion_shifts_from_fluorite_A": {"tetragonal_along_a": 0.374, "polar_along_c": 0.625, "antipolar_along_c": 0.624}, "mean_stress_in_the_plane_GPa": -1.8}, "gap_eV": {"r²SCAN+rVV10": 3.53, "HSE06": 4.63}}}}, "easiest_uniform_route": {"r²SCAN+rVV10": "with the layers changing roles", "r²SCAN": "with the layers changing roles", "PBEsol": "with the layers changing roles", "HSE06": "with the layers changing roles"}, "lowest_free_path_found": {"search": "PET-MAD relaxed 14 paths, towards 3 reversed states. The one that was kept, by its r²SCAN+rVV10 top, began as the route with the layers changing roles, taken as a moving front. It has 2 high summits in PET-MAD, of which r²SCAN+rVV10 refined 1.", "barrier_meV_per_formula_unit": {"r²SCAN+rVV10": 17.1, "r²SCAN": 17.2, "PBEsol": 17.4, "LDA": 15.5, "HSE06": 16.2}, "r²SCAN+rVV10": {"barrier_eV_per_cell": 0.55, "barrier_over_the_lowest_uniform_one": 0.8, "rows_of_oxygen_at_the_top": {"under a fifth of the way": 0, "on their way": 8, "over four fifths of the way": 8}}, "top": {"r²SCAN+rVV10": {"a_b_c_A": [5.237, 5.096, 5.11], "angles_deg": [88.9, 89.5, 89.2], "volume_per_cation_site_A3": 34.08, "by_element": {"Gd": {"coordination": 7.4, "bond_A": 2.346, "bader_charge_e": 2.22}, "Zr": {"coordination": 6.5, "bond_A": 2.135, "bader_charge_e": 2.69}, "O": {"bond_A": 2.143, "bader_charge_e": -1.35}}, "mean_anion_shifts_from_fluorite_A": {"tetragonal_along_a": 0.291, "polar_along_c": -0.17, "antipolar_along_c": 0.155}, "mean_stress_in_the_plane_GPa": -2.9}, "gap_eV": {"r²SCAN+rVV10": 4.28, "HSE06": 5.4}}}, "changes": {"from": "ZrO2 with Gd on 6.25% of the cation sites and compensating vacancies on 1.56% of the O sites, as a (111) film at 0% biaxial strain", "the barrier to uniform reversal by the tetragonal structure, in meV per formula unit": {"r²SCAN+rVV10": 2.7, "r²SCAN": 2.1, "PBEsol": 2.5, "HSE06": 2.0, "methods_agree_on_the_sign": "too close to tell"}, "the barrier to uniform reversal with the layers changing roles, in meV per formula unit": {"r²SCAN+rVV10": 0.7, "r²SCAN": 0.6, "PBEsol": 0.5, "HSE06": 0.6, "methods_agree_on_the_sign": "too close to tell among these, but there is no value in LDA"}, "the barrier to uniform reversal across the cation planes, in meV per formula unit": {"r²SCAN+rVV10": -5.5, "r²SCAN": -4.6, "PBEsol": -5.4, "LDA": -8.0, "HSE06": -4.3, "methods_agree_on_the_sign": "yes"}, "the barrier on the lowest free path found, in meV per formula unit": {"r²SCAN+rVV10": 0.7, "r²SCAN": 0.8, "PBEsol": 0.6, "LDA": 1.1, "HSE06": 0.7, "methods_agree_on_the_sign": "too close to tell"}, "the polarisation that reverses by the tetragonal structure, in μC/cm²": {"r²SCAN+rVV10": 1.5, "r²SCAN": 1.6, "PBEsol": 1.4, "LDA": -2.8, "methods_agree_on_the_sign": "no"}, "the polarisation that reverses across the cation planes, in μC/cm²": {"r²SCAN+rVV10": -0.5, "r²SCAN": -0.6, "PBEsol": -0.4, "LDA": 4.1, "methods_agree_on_the_sign": "no"}}, "r²SCAN+rVV10_structure_at_the_top_with_the_layers_changing_roles": {"cell_A": [[10.476, 0.123, 0.059], [0.028, 10.197, 0.059], [0.028, 0.123, 10.206]], "fractional_positions": {"Gd": "0.9984 0.0118 0.0259; 0.2430 0.5043 0.2678", "Zr": "0.0106 0.9958 0.5245; 0.0061 0.2525 0.2781; 0.9935 0.2607 0.7771; 0.0092 0.5075 0.0093; 0.0112 0.4948 0.5238; 0.9927 0.7467 0.2652; 0.9893 0.7620 0.7748; 0.2433 0.9976 0.2806; 0.2432 0.0007 0.7769; 0.2604 0.2562 0.0221; 0.2633 0.2567 0.5263; 0.2474 0.5031 0.7724; 0.2542 0.7660 0.0289; 0.2626 0.7581 0.5299; 0.5077 0.9934 0.0319; 0.5114 0.9952 0.5285; 0.4942 0.2543 0.2785; 0.4915 0.2591 0.7761; 0.5100 0.4928 0.0297; 0.5095 0.4935 0.5282; 0.4866 0.7521 0.2763; 0.4868 0.7566 0.7805; 0.7442 0.9896 0.2865; 0.7402 0.9896 0.7792; 0.7401 0.2337 0.0079; 0.7640 0.2518 0.5256; 0.7368 0.5079 0.2825; 0.7412 0.4980 0.7757; 0.7507 0.7498 0.0271; 0.7654 0.7561 0.5311", "O": "0.1622 0.1304 0.1375; 0.0888 0.1028 0.3734; 0.1758 0.1024 0.6149; 0.1018 0.1257 0.8684; 0.0921 0.3805 0.1439; 0.1390 0.3589 0.4048; 0.1107 0.3670 0.6523; 0.1464 0.3765 0.8994; 0.1342 0.6357 0.1179; 0.0790 0.6138 0.3793; 0.1700 0.6040 0.6150; 0.0871 0.6122 0.8616; 0.1111 0.8770 0.1610; 0.1497 0.8686 0.4058; 0.1090 0.8668 0.6523; 0.1393 0.8717 0.8978; 0.4198 0.1390 0.1281; 0.3387 0.1478 0.3737; 0.4233 0.1426 0.6274; 0.3440 0.1452 0.8767; 0.3696 0.3762 0.1394; 0.4004 0.3843 0.4002; 0.3605 0.3843 0.6475; 0.3948 0.3942 0.8924; 0.4005 0.6376 0.1250; 0.3416 0.6547 0.3813; 0.4188 0.6392 0.6311; 0.3288 0.6537 0.8718; 0.3576 0.8858 0.1507; 0.3987 0.8934 0.3988; 0.3610 0.8857 0.6517; 0.3909 0.8917 0.9014; 0.6704 0.0907 0.1251; 0.5908 0.1065 0.3755; 0.6728 0.1067 0.6261; 0.5980 0.1193 0.8864; 0.6275 0.3610 0.1460; 0.6468 0.3637 0.3990; 0.6106 0.3639 0.6478; 0.6377 0.3690 0.8937; 0.6474 0.6102 0.1293; 0.5850 0.6043 0.3740; 0.6688 0.6070 0.6232; 0.5863 0.6115 0.8784; 0.6036 0.8595 0.1494; 0.6447 0.8610 0.4022; 0.6105 0.8650 0.6528; 0.6362 0.8651 0.9010; 0.8970 0.1938 0.1274; 0.8428 0.1323 0.3836; 0.9271 0.1507 0.6246; 0.8457 0.1299 0.8738; 0.8928 0.3896 0.3764; 0.8587 0.3902 0.6440; 0.8860 0.3787 0.9104; 0.8889 0.6035 0.1393; 0.8302 0.6462 0.3777; 0.9198 0.6465 0.6244; 0.8393 0.6329 0.8812; 0.8509 0.8685 0.1535; 0.8997 0.8802 0.3996; 0.8599 0.8912 0.6490; 0.8807 0.8744 0.8990"}}, "notes_on_the_results": {"doubts": ["In LDA the band with the layers changing roles doubles back, so its top (19.2 meV per formula unit) isn't counted as this route's barrier."]}, "run_times": ["tighter r²SCAN+rVV10 relaxations of the phases in our DFT code, 5 runs (95 atoms): 62 to 187 s each on 8 vCPUs (AMD EPYC, Intel Xeon).", "one route's r²SCAN+rVV10 relaxations and elastic bands in our DFT code, with starts and steps from PET-MAD, 3 runs (95 atoms): 910 to 2,420 s each on 8 vCPUs (AMD EPYC, Intel Xeon).", "a search for paths with PET-MAD, and its r²SCAN+rVV10 saddles in our DFT code, 2 runs (95 atoms): 820 to 1,411 s each on 16 vCPUs (AMD EPYC, Intel Xeon).", "r²SCAN+rVV10 single points in our DFT code, with a search for lower electronic states and Bader charges (95 atoms): 1,880 s on 8 vCPUs (Intel Xeon).", "the phases, bands and saddle relaxed again in r²SCAN, in our DFT code, with steps from PET-MAD (95 atoms): 3,423 s on 8 vCPUs (Intel Xeon).", "tighter r²SCAN relaxations of the phases in our DFT code (95 atoms): 340 s on 8 vCPUs (Intel Xeon).", "r²SCAN single points in our DFT code, with a search for lower electronic states (95 atoms): 554 s on 8 vCPUs (AMD EPYC).", "the phases, bands and saddle relaxed again in PBEsol, in our DFT code, with steps from PET-MAD (95 atoms): 2,440 s on 8 vCPUs (Intel Xeon).", "tighter PBEsol relaxations of the phases in our DFT code (95 atoms): 253 s on 8 vCPUs (Intel Xeon).", "PBEsol single points in our DFT code, with a search for lower electronic states (95 atoms): 503 s on 8 vCPUs (Intel Xeon).", "the phases, bands and saddle relaxed again in LDA, in our DFT code, with steps from PET-MAD (95 atoms): 2,141 s on 8 vCPUs (AMD EPYC).", "tighter LDA relaxations of the phases in our DFT code (95 atoms): 133 s on 8 vCPUs (AMD EPYC).", "LDA single points in our DFT code, with a search for lower electronic states (95 atoms): 557 s on 8 vCPUs (Intel Xeon).", "HSE06 single points in our DFT code, with a search for lower electronic states (95 atoms): 1,803 s on 16 vCPUs (Intel Xeon).", "r²SCAN+rVV10 single points in our DFT code, with a search for lower electronic states and Berry phases (95 atoms): 2,196 s on 8 vCPUs (AMD EPYC).", "r²SCAN single points in our DFT code, with a search for lower electronic states and Berry phases (95 atoms): 2,799 s on 8 vCPUs (Intel Xeon).", "PBEsol single points in our DFT code, with a search for lower electronic states and Berry phases (95 atoms): 2,193 s on 8 vCPUs (Intel Xeon).", "LDA single points in our DFT code, with a search for lower electronic states and Berry phases (95 atoms): 4,140 s on 8 vCPUs (Intel Xeon)."]}